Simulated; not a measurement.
{"formula": "CuAuSe4", "space_group": "P2_1/m", "property": "point defect", "of": {"defect": "Se vacancy", "site": ["Se", "2e", 0.5676, 0.25, 0.632]}, "method": {"name": "r²SCAN supercell at one k-point, searched from several starting structures in PBEsol, corrected for its size, and set against HSE06's band edges", "program": "VASP 6.6.1, with our DFT code for the band edges and the permittivity, and pydefect 0.10.1 for the correction", "known_error": "Seven anion vacancies' levels were 0.6 eV from measured ones on average; formation energies were 0.5 eV off for Schottky and Frenkel pairs, nearly all in halides, and a like calculation of neutral oxygen vacancies was 0.8 eV off."}, "notes": ["The remaining notes are on the crystal's structure and ground state.", "r²SCAN puts Cu's and Ag's filled d levels too high, so such a compound's gap is typically 0.6 to 1.1 eV too narrow, and can close."], "caution": "Some of these results are doubtful; see the notes after them.", "structure": {"cell": {"a": 4.488, "b": 7.453, "c": 8.124, "beta": 93.62}, "sites": [["Cu", "2e", 0.4605, 0.25, 0.3385], ["Au", "2a", 0, 0, 0], ["Se", "2e", 0.5676, 0.25, 0.632], ["Se", "2e", 0.6541, 0.25, 0.0675], ["Se", "4f", 0.1038, 0.4995, 0.3054]], "relaxed_in": "r²SCAN", "starting_structure": "a measured one from the Crystallography Open Database"}, "values": {"host_band_gap_eV": 0.48, "stable_charges": [0], "transition_levels": [], "formation_energy_with_fermi_level_at_valence_band_top_eV": {"+1": 1.58, "0": 1.32, "-1": 1.99, "-2": 3.02}, "formation_energy_with_fermi_level_in_mid_gap_eV": 1.32, "growth_for_these_energies": {"favours_the_defect": "most", "chemical_potentials_from_elements_at_0_K_eV": {"Se": -0.01}, "in_equilibrium_with": ["solid AuSe from the Materials Project", "solid CuSe from our own calculations"]}, "opposite_growth": {"chemical_potentials_from_elements_at_0_K_eV": {"Se": 0.0}, "in_equilibrium_with": ["elemental Se"], "adds_to_formation_energy_eV": 0.01}}, "ground_state": {"method": "r²SCAN", "program": "our DFT code", "energy_above_hull_meV_per_atom": 0, "magnetic_order": "none"}, "notes_on_the_results": {"notes": ["Charges from +2 to −2 were calculated, in a supercell of 48 atoms whose images lie 11.0 Å apart. There, at one mean-value k-point, away from Γ, VASP relaxed 16 defect structures with PBEsol, and then, with r²SCAN, the best at each charge that the defect held. A relaxation stops, often at its first step in the second functional, once it is predicted to gain under 4 meV more in the first or 8 meV in the second, and that gain is counted. One that runs out of steps may have up to 50 meV left. The size correction (after Kumagai and Oba) uses a static permittivity of 12 to 22 by axis. Of three sites it is on the one that is lowest at a charge of 0, by 0.07 and 0.15 eV in PBEsol. Its other charges were started only there, and on another site its levels may differ.", "Aligned by the mean electrostatic potential, HSE06's valence-band top lies 0.36 eV below r²SCAN's, and its conduction-band bottom 0.02 eV above r²SCAN's, whose gap is 0.10 eV with the supercell's settings. These values leave out spin–orbit coupling, which widens the ground state's gap by 0.02 eV. Unless it is said below, a deep level stays put while those edges move, so its depth changes by that edge's shift.", "The defect is neutral at every Fermi level, with no level in the gap. No positive state was found to be stable in the gap (though the crossing (+1/0) lies only 0.26 eV inside the valence band). No negative state was found to be stable in the gap (though the crossing (0/−1) lies only 0.19 eV inside the conduction band).", "At a charge of 0, its nearest Cu (at first 2.40 Å away) moves about 0.65 Å outwards, and its 2 nearest Se (at first 2.41 Å away) move by 0.3 to 0.7 Å inwards, and two Se have formed a bond of 2.43 Å.", "At a charge of −2 it or the atoms near it can rearrange, but the best such structure that was found misses being stable by 0.74 eV where it comes nearest: its nearest Cu (at first 2.40 Å away) moves about 0.6 Å outwards, and its 2 nearest Se (at first 2.41 Å away) move about 0.15 Å inwards.", "At a charge of +1, where it isn't stable, the last carriers may be the band's own, which only so small a cell holds near the defect."]}, "run_times": {"this_property": ["Our DFT code, r²SCAN single point (12 atoms, 45 k-points): 13 s on 4 vCPUs (Intel Xeon).", "Our DFT code, HSE06 single point with band energies (12 atoms, 54 k-points, bands at 8 k-points): 5.4 min on 16 vCPUs (Intel Xeon).", "Our DFT code, HSE06 single point (12 atoms, 54 k-points): 2.1 min on 16 vCPUs (Intel Xeon).", "Our DFT code, r²SCAN single point with band energies (12 atoms, 72 k-points, bands at 4 k-points): 19 s on 4 vCPUs (Intel Xeon).", "Our DFT code, r²SCAN DFPT Γ-point phonons, permittivity and Born charges with their ground state (12 atoms, 160 k-points, further k-points of its own for the field's response): 6.1 min on 16 vCPUs (AMD EPYC).", "pydefect, finite-size charge corrections, 14 runs: 2 to 3 s each on 4 vCPUs (AMD EPYC), summing to 35 s.", "Its runs, timed or not, include those on the perfect crystal, and any on an element, but not those behind its hull of competing phases."]}}